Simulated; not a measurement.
{"formula": "C6H4N2O7", "space_group": "P2_1", "property": "effective masses", "method": {"name": "r²SCAN+rVV10 without spin–orbit coupling or phonons, as the bare bands' conductivity masses, averaged over each edge's carriers at 300 K", "program": "The DFT code and BoltzTraP2 26.3.1"}, "notes": ["A carrier's mass is the harmonic mean over directions.", "The distance to the next band is the least at one k-point, among the states within 0.1 eV of the edge.", "Values are capped at 50 mₑ. A heavier mass is only rough, and the interpolation's noise can make it far too light.", "Coordinates of k are in the reciprocal axes of the conventional cell.", "The remaining notes are on the crystal's structure and ground state.", "In a crystal of molecules, the gap in r²SCAN+rVV10 was typically 35 to 45% narrower than by G₀W₀ in our tests."], "values": {"electron_mass_mₑ": 4.6, "electron_masses_by_direction_mₑ": {"along a": 1.6, "along b": "over 50", "normal to the ab plane": "over 50"}, "electron_density_of_states_mass_mₑ": 12, "effective_density_of_conduction_states_at_300_K_per_cm3": 1e+21, "conduction_bottom_at": "near k = (0, 0.29, 0.5)", "distance_to_the_next_conduction_band_eV": 0.0, "hole_mass_mₑ": 7.3, "hole_masses_by_direction_mₑ": {"along a": 3.4, "along b": 8.6, "normal to the ab plane": "over 50"}, "hole_density_of_states_mass_mₑ": 11, "effective_density_of_valence_states_at_300_K_per_cm3": 9.4e+20, "valence_top_at": "zone-boundary point k = (0, 0.5, 0)", "distance_to_the_next_valence_band_eV": 0.0}, "structure": {"cell": {"a": 6.384, "b": 4.774, "c": 11.51, "beta": 92.25}, "sites": [["C", "2a", 0.0629, 0, 0.3616], ["C", "2a", 0.0872, 0.3757, 0.2128], ["C", "2a", 0.115, 0.7987, 0.8305], ["C", "2a", 0.1346, 0.433, 0.6822], ["C", "2a", 0.1761, 0.2243, 0.3102], ["C", "2a", 0.2229, 0.5714, 0.7781], ["H", "2a", 0.2211, 0.2643, 0.6436], ["H", "2a", 0.2843, 0.9129, 0.4694], ["H", "2a", 0.3284, 0.595, 0.2084], ["H", "2a", 0.4441, 0.5915, 0.8901], ["O", "2a", 0.1291, 0.1485, 0.9684], ["O", "2a", 0.1404, 0.8474, 0.4491], ["O", "2a", 0.19, 0.5791, 0.1647], ["O", "2a", 0.3866, 0.8574, 0.9645], ["O", "2a", 0.408, 0.4828, 0.8174], ["O", "2a", 0.456, 0.1627, 0.4383], ["O", "2a", 0.4738, 0.4967, 0.3131], ["N", "2a", 0.2115, 0.9443, 0.926], ["N", "2a", 0.3746, 0.2967, 0.3554]], "relaxed_in": "r²SCAN+rVV10", "starting_structure": "a measured one from the Crystallography Open Database"}, "ground_state": {"method": "r²SCAN+rVV10", "program": "dft", "energy_above_hull_meV_per_atom": 500, "magnetic_order": "none"}, "notes_on_the_results": {"notes": ["The conduction band comes within 0.02 eV of its bottom at a point near k = (0, 0.43, 0.44) too.", "Electrons, whose edge lies at a point near k = (0, 0.29, 0.5): 1.59 mₑ along a, 82 along b and 89 normal to the ab plane, with a harmonic mean of 4.60. Their band comes within 0.02 eV of that edge at a point near k = (0, 0.43, 0.44), where the gap counts as direct. Their density-of-states mass, with all bands and valleys, is 11.9 mₑ. At the edge's own wavevector, the next band lies 0.04 eV higher. Among the states within 0.1 eV of the edge, that vertical distance falls to zero.", "The valence band comes within 0.02 eV of its top at a point near k = (0, 0.43, 0.44) too.", "Holes, whose edge lies at the zone-boundary point k = (0, 0.5, 0): 3.41 mₑ along a, 8.56 along b and 370 normal to the ab plane, with a harmonic mean of 7.26. Their band comes within 0.02 eV of that edge at a point near k = (0, 0.43, 0.44), where the gap counts as direct. Their density-of-states mass, with all bands and valleys, is 11.2 mₑ. Two bands meet at the edge, to within 5 meV."], "on_the_method": {"known_error": "We have no test on crystals of molecules or on bands as narrow as its electrons' and holes', whose masses depend strongly on the functional, and whose real carriers often hop as small polarons."}}, "run_times": {"this_property": ["r²SCAN+rVV10 single point with band energies, 6 runs (38 atoms, 24 k-points): from 6 s (bands at 1 k-point) to 71 s (bands at 320 k-points) on 16 vCPUs, summing to 4.2 min.", "BoltzTraP2, band interpolation and Boltzmann transport (38 atoms, 6 bands, 570 irreducible k-points): 6 s on 4 vCPUs (AMD EPYC).", "Together these used 67 vCPU-minutes."]}}